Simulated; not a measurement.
{"film": "amorphous In–Ga–Zn oxide (In:Ga:Zn = 1:4:1)", "defect": "one added H", "method": "Plane-wave PAW DFT in VASP 6.6.1, with the potentials In_d, Ga_d_GW, Zn, O and H, at 450 eV, in a periodic amorphous cell of about 72 metal atoms, made self-consistent at the one k-point (¼, ¼, ¼). Each run begins with a rough one in PBEsol, which in a charged cell gives a BRMIX warning, as it starts from neutral atoms. Every run is a single point at a structure that r²SCAN relaxed in our DFT code, in a cell that a learned potential had quenched. A defect's structure is a minimum from a search about one site. It needn't be the lowest there, nor its charge the stable one. The cell has one defect for about 100 O, and a uniform background cancels any charge. Its O are matched to the perfect film's by the least movement, which also names any vacant site, and a distance from the defect is from the nearest of that site and its H. The O K edge is the absorption of X-rays by one O's 1s electron, in the dipole approximation, as the mean of three polarisations. The cell is made self-consistent, without spin, with a whole 1s electron or half of one taken from that O and from the cell, in the meta-GGA r²SCAN or LAK. With that density held, the empty levels are found at four special k-points. A line's energy is its level, plus the cost in total energy of the whole hole in the same functional, plus one constant for each method, which puts crystalline ZnO's highest peak at 537.6 eV, the median of seven published spectra, which span 1.1 eV. Lines are Gaussians, 1 eV wide at half height, and there are no vibrations or excitations of a second electron. Everything is for 528 to 548 eV. The edge is where the cross-section first reaches 0.25 Mb, the mean energy is weighted by it, and a peak is a maximum that stands out by 3% of the highest. An initial-state shift is the depth of r²SCAN's 1s level with no hole, less the mean in the perfect cell. For that, the levels of the half of the atoms that lie furthest from the defect are aligned with the perfect cell's. The O is the hydroxyl's, or at a vacancy the one within 4 Å whose level the vacancy changes most, up or down. It's compared with the O at the same site of the perfect film. A film's spectrum would be the mean over all its O. The initial-state shifts aren't corrected for the charged defect's periodic images or background. In, Ga and Zn count as bonded to O within 2.65, 2.35 and 2.5 Å, and to H within 2.45, 2.2 and 2.25, and H to O within 1.3.", "film's_making": "The film is modelled by 8 cubic, periodic and stoichiometric cells of 174 atoms, with no surface and no hydrogen of their own. A learned potential cooled each from a melt, at 10 K/ps from 1,900 to 700 K, at no pressure. r²SCAN relaxed the cells to zero pressure, though a cube keeps a shear stress of about 1 GPa, and aged them: it put a vacancy (neutral, and +2) or a proton at each O, or a hydride beside each metal atom, relaxed, undid that and relaxed again, and kept any form that was over 0.04 eV lower with no O–O or metal–metal bond. A wider search can still find lower ones. A sputtered or ALD film isn't made so, and its structure may differ.", "known_errors": "At three sites in r²SCAN with a whole hole, a 3×3×3 mesh in place of the four k-points changed the cross-section by 1% on average, and moved the edge and peaks by at most 0.1 eV, though a faint peak can come or go. No larger cell was tried, and no second code has repeated a spectrum.", "lab_check": "Six measured peaks of crystalline β-Ga₂O₃, In₂O₃ and Mg(OH)₂ were compared with our nearest ones. On the scale that we had fixed beforehand, from the highest peaks of ZnO and MgO, r²SCAN's with a whole hole were 1.0 eV off on average, or 30% of the peaks' spacing, which misses our bar of 15%. That matched different peaks of MgO, so after seeing the spectra we set the scale here on ZnO alone. On it the miss is 0.5 eV (15%) with a whole hole in either functional, which is no fresh test. Half a hole does as well on the oxides, but gives no separate first peak in the hydroxide. The heights weren't checked, and we found no measured spectrum of a film like these or of a defect.", "series": "O K edges: added H atoms in amorphous In–Ga–Zn oxide (In:Ga:Zn = 1:4:1)", "cell": {"name": "cell 6, site 145", "atoms_with_no_defect": "In12 Ga48 Zn12 O102", "side_Å": 13.08, "film's_density_g/cm³": 5.53}, "charge": "+1", "hydrogen_is": "a hydroxyl", "atoms_within_4_Å_of_the_defect_or_described_below,_by_their_numbers_in_this_cell,_xyz_in_Å": "H 174: 0.00 0.00 0.00; O 85: 0.32 0.18 0.90; O 173: 1.11 -2.06 -0.23; Ga 57: 1.74 1.42 0.94; In 8: 0.33 -2.01 1.76; O 117: -2.59 -0.10 -0.75; O 145: -0.69 0.25 -2.87; Ga 32: -2.56 1.64 -0.03; Zn 71: -0.63 1.51 2.64; O 94: -1.51 2.54 1.18; O 151: -1.77 -2.30 1.39; O 86: 1.80 2.69 -0.34; Ga 54: -2.75 -1.91 -0.21; In 2: 3.01 -1.56 0.33; O 169: -1.43 -2.71 -1.59; O 112: 3.32 0.42 0.97; O 136: 1.23 2.09 2.56; Ga 42: -1.01 -1.54 -3.01; O 137: -2.13 2.27 -1.74; O 115: 2.56 0.54 -2.45; O 74: -2.09 0.31 3.02; O 89: 0.41 -1.02 3.66; Ga 21: -2.67 0.74 -2.76; Ga 23: 2.37 2.33 -2.11; In 9: 0.74 -3.54 -1.62", "O": "atom 85", "is": "a hydroxyl's O", "neighbours_(and_how_many_O_each_metal_has)": "Ga at 1.89 Å (4 O), In at 2.35 Å (6 O), Zn at 2.38 Å (5 O); H at 0.970 Å", "from_the_defect_Å": 0.97, "in_the_perfect_film": "Ga at 1.82 Å (4 O), Zn at 2.00 Å (4 O), In at 2.12 Å (6 O)", "moved_from_there_Å": 0.18, "initial-state_shift_in_r²SCAN_eV": 0.76, "of_which_the_change_from_the_perfect_film_eV": 1.86, "absorption_in_the_perfect_film": {"cross-section_in_Mb_at_every_0.5_eV_from_528_eV": {"r²SCAN, whole hole": "0.00 0.00 0.00 0.00 0.02 0.06 0.12 0.24 0.39 0.54 0.68 0.77 0.87 0.86 0.74 0.70 0.68 0.68 0.73 0.81 0.89 0.85 0.69 0.64 0.59 0.58 0.53 0.40 0.33 0.33 0.37 0.38 0.36 0.37 0.41 0.44 0.40 0.38 0.37 0.33 0.30", "r²SCAN, half a hole": "0.00 0.00 0.00 0.01 0.04 0.08 0.16 0.26 0.35 0.46 0.55 0.66 0.84 0.90 0.82 0.77 0.75 0.77 0.82 0.94 1.06 0.97 0.84 0.86 0.88 0.86 0.68 0.49 0.43 0.46 0.46 0.43 0.41 0.44 0.50 0.50 0.48 0.47 0.42 0.36 0.33", "LAK, whole hole": "0.00 0.00 0.00 0.00 0.02 0.06 0.13 0.25 0.39 0.54 0.68 0.78 0.87 0.82 0.72 0.67 0.66 0.67 0.71 0.79 0.85 0.78 0.63 0.59 0.56 0.55 0.52 0.40 0.33 0.35 0.37 0.37 0.36 0.37 0.41 0.43 0.39 0.37 0.35 0.30 0.28"}, "peaks_in_eV_(and_Mb)": {"r²SCAN, whole hole": "534.2 (0.89), 538.1 (0.90), 545.4 (0.44)", "r²SCAN, half a hole": "534.4 (0.91), 538.1 (1.07), 540.2 (0.89), 542.7 (0.47), 545.1 (0.51)", "LAK, whole hole": "534.1 (0.87), 538.0 (0.85), 545.3 (0.43)"}, "edge_eV": {"r²SCAN, whole hole": 531.54, "r²SCAN, half a hole": 531.46, "LAK, whole hole": 531.5}, "mean_energy_eV": {"r²SCAN, whole hole": 538.56, "r²SCAN, half a hole": 538.89, "LAK, whole hole": 538.52}}, "absorption_with_the_defect": {"cross-section_in_Mb_at_every_0.5_eV_from_528_eV": {"r²SCAN, whole hole": "0.00 0.00 0.00 0.00 0.00 0.00 0.00 0.00 0.00 0.03 0.08 0.16 0.35 0.69 1.09 1.35 1.47 1.53 1.32 0.91 0.69 0.65 0.68 0.76 0.78 0.68 0.57 0.50 0.42 0.37 0.40 0.39 0.35 0.36 0.42 0.47 0.49 0.51 0.51 0.50 0.47", "r²SCAN, half a hole": "0.00 0.00 0.00 0.00 0.00 0.00 0.00 0.00 0.01 0.03 0.07 0.14 0.25 0.38 0.53 0.68 0.86 1.10 1.35 1.40 1.20 1.01 0.91 1.00 1.09 0.98 0.83 0.68 0.57 0.54 0.53 0.43 0.37 0.42 0.48 0.50 0.53 0.57 0.62 0.66 0.60", "LAK, whole hole": "0.00 0.00 0.00 0.00 0.00 0.00 0.00 0.00 0.01 0.04 0.11 0.20 0.41 0.79 1.20 1.38 1.38 1.38 1.19 0.82 0.63 0.62 0.66 0.73 0.75 0.66 0.55 0.48 0.42 0.37 0.38 0.40 0.37 0.37 0.42 0.46 0.48 0.50 0.48 0.47 0.45"}, "peaks_in_eV_(and_Mb)": {"r²SCAN, whole hole": "536.4 (1.53), 539.8 (0.79)", "r²SCAN, half a hole": "537.3 (1.43), 539.9 (1.10), 547.4 (0.66)", "LAK, whole hole": "535.6 (1.39), 539.8 (0.75), 546.5 (0.50)"}, "edge_eV": {"r²SCAN, whole hole": 533.78, "r²SCAN, half a hole": 534.0, "LAK, whole hole": 533.67}, "mean_energy_eV": {"r²SCAN, whole hole": 539.46, "r²SCAN, half a hole": 540.2, "LAK, whole hole": 539.39}}, "change_from_the_perfect_film_eV": {"edge": {"r²SCAN, whole hole": 2.24, "r²SCAN, half a hole": 2.54, "LAK, whole hole": 2.17}, "mean energy": {"r²SCAN, whole hole": 0.89, "r²SCAN, half a hole": 1.31, "LAK, whole hole": 0.87}}, "run_times": ["r²SCAN ground state, with core levels and field gradients, in VASP, 2 runs (174 to 175 atoms): 579 to 820 s each on 16 vCPUs (AMD EPYC, Intel Xeon).", "r²SCAN single point with a core hole, and its absorption at that density, in VASP, 2 runs (174 to 175 atoms): 2,360 to 2,698 s each on 16 vCPUs (AMD EPYC).", "r²SCAN single point with half a core hole, and its absorption at that density, in VASP, 2 runs (174 to 175 atoms): 2,196 to 2,886 s each on 16 vCPUs (AMD EPYC, Intel Xeon).", "LAK single point with a core hole, and its absorption at that density, in VASP, 2 runs (174 to 175 atoms): 2,766 to 3,164 s each on 16 vCPUs (AMD EPYC, Intel Xeon).", "LAK ground state, with core levels and field gradients, in VASP, 2 runs (174 to 175 atoms): 875 to 1,253 s each on 16 vCPUs (Intel Xeon)."]}